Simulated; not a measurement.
{"material": "amorphous SiO₂/largely crystalline HfO₂ with an oxide layer of 75% Mo and 25% Te", "family": "dipole layers between amorphous silica and largely crystalline hafnia", "design": {"dopant": "Te", "codopant": "Mo", "share": 75}, "added_cations_1e14_per_cm2": {"Mo": 5.44, "Te": 1.81}, "method": "Learned potentials made this structure. NEP89 quenched the two films, and PET-MAD relaxed them, and then, with every mass set to 25 u, melted the middle of the stack at 5000 K, held it at 3200 K for 4.5 ps, cooled it to 1400 K in 9 ps and then to 100 K, and relaxed it. r²SCAN at 500 eV (PAW, Γ point, dipole correction) then relaxed it for up to 12 steps, towards 0.12 eV/Å. Atoms tagged 0 stayed where the potentials put them, and those tagged 2 moved as one body. The undoped stacks' and crystalline oxides' values were calculated beforehand in the DFT code, with the same PAW files. A threshold shift is the vacuum step of a blank, which is the same stack with a layer of HfO₂, less this stack's.", "check_against_measurements": "This method missed its check: for six elements, differences between mean shifts were 0.32 V off, where 0.25 was allowed and predicting no change gives 0.44. That supports a large change's direction, and not its size. The other quantities are unchecked. No measured shift was compared for Mo. No measured shift was compared for Te.", "limits": "There is no silicon channel, gate metal or fixed charge, and the layer was put at the interface by hand. The potentials have no explicit long-range electrostatics. PET-MAD's energies favour large dipoles more than r²SCAN's do, so it probably exaggerates differences between layers. The slab's free faces can set its gap. The melt's height is fixed by an assumed volume for each oxide, which the added thickness mostly repeats.", "note": "This is one small glass. Its step scatters from glass to glass by 0.6 to 1.2 V, depending on the layer, so only the mean of many is a prediction. A state's shares are as the DFT code divides it among the atoms, and another division would give other shares.", "zero_of_the_shifts": "The blank only adds HfO₂ to HfO₂, which should shift nothing, yet its vacuum step lies 0.26 ± 0.05 V from that of the stack with no layer, for an unknown cause. So the zero of these shifts is unsure by about that much, and those from the blank were mostly more negative than the measured ones.", "threshold_shift_of_all_cells_V": {"mean": -0.479, "standard_error": 0.072, "cells": 123, "mean_from_the_stack_with_no_layer": -0.195}, "r2SCAN": {"vacuum_step_hafnia_less_silica_eV": -0.69, "slab_gap_eV": 2.372, "highest_filled_state_shares": {"Si": 0.0, "O": 0.96, "Hf": 0.04, "Mo": 0.0, "Te": 0.0}, "lowest_empty_state_shares": {"Si": 0.0, "O": 0.38, "Hf": 0.04, "Mo": 0.58, "Te": 0.0}, "threshold_shift_V": -1.223, "largest_force_left_eV_per_angstrom": 0.116, "dopants": {"Mo": {"effective_coordination_number": 4.25, "oxygen_bond_angstrom": 1.821, "share_of_its_oxygens_on_Si": 0.07, "share_of_its_oxygens_on_Hf": 0.63}, "Te": {"effective_coordination_number": 3.38, "oxygen_bond_angstrom": 1.935, "share_of_its_oxygens_on_Si": 0.71, "share_of_its_oxygens_on_Hf": 0.0}}, "Si_O_Si_bridges": 43, "oxygens_on_one_Si": 10, "O_O_bonds": 0}, "structure_from_the_learned_potentials": {"cell_angstrom": [10.5, 10.5, 31.0], "elements": "Si Si O O O O Si Si O Si Si Si O O Si O O O O O Si Si Si O Si Si O O Si Si O Si O O O O O Si Si O O O O O O O O O O O Si O Si O O O Si O O O Si O O O O O O O O Si Si O O O O O O O O Hf Hf O Hf Hf O O Hf O O Hf Hf O O O Hf O O O O O O O Hf O O Hf Hf Hf Hf O O Hf Hf O O O Hf Hf O O O O O O Hf O O Hf Hf O O O O Hf O O Hf O O O Hf O Hf O O O O O O O Mo O Mo O O O Mo O Te Te O O O O O O O Mo Mo O Mo O O O", "tags": "010100010111011111010101011000001110111100011011101101011010000110011010122222112222222112211212121211111112222112212221112122121212211111221111111111111111111111111111111111", "positions_angstrom": [[0.085, 1.847, 6.518], [1.038, 8.097, 9.532], [5.733, 1.923, 9.18], [1.752, 3.525, 11.761], [9.48, 2.924, 5.886], [9.494, 8.159, 6.458], [8.336, 3.964, 6.513], [1.115, 8.412, 12.608], [6.788, 7.422, 6.228], [3.266, 3.952, 11.453], [6.793, 2.26, 10.367], [3.785, 9.407, 13.216], [6.843, 3.628, 5.939], [7.523, 4.975, 13.11], [4.46, 6.876, 11.35], [1.179, 2.483, 16.426], [5.877, 6.205, 11.654], [10.118, 8.886, 12.914], [8.656, 5.58, 6.409], [4.125, 8.049, 12.381], [0.212, 9.227, 6.809], [0.147, 3.458, 11.704], [4.4, 2.756, 8.785], [10.121, 2.092, 12.452], [8.275, 7.118, 6.89], [8.799, 7.244, 9.949], [1.382, 8.661, 11.011], [4.267, 8.167, 5.446], [3.259, 9.254, 6.196], [3.869, 7.798, 8.565], [1.657, 8.867, 6.085], [5.261, 3.991, 6.2], [5.508, 1.813, 14.296], [8.293, 5.967, 10.763], [1.18, 6.843, 13.083], [4.216, 2.88, 5.575], [3.446, 5.58, 11.443], [4.99, 1.7, 12.768], [7.116, 5.217, 11.532], [3.592, 3.398, 9.981], [1.594, 2.156, 5.968], [10.28, 0.24, 6.322], [2.362, 7.375, 8.993], [4.674, 7.678, 9.948], [2.168, 9.323, 13.407], [8.092, 7.309, 8.51], [8.254, 1.782, 9.825], [4.119, 0.353, 12.501], [6.817, 3.852, 10.744], [3.715, 9.208, 7.767], [5.922, 1.389, 15.816], [8.534, 8.613, 10.8], [5.203, 6.975, 6.125], [6.171, 2.778, 16.7], [8.313, 3.641, 8.094], [8.165, 0.012, 12.7], [8.613, 8.979, 12.389], [0.012, 2.103, 8.119], [10.377, 6.993, 9.716], [4.516, 6.73, 7.565], [3.172, 1.799, 6.246], [5.078, 5.465, 5.5], [3.427, 1.845, 7.856], [10.152, 4.76, 12.525], [10.091, 3.537, 10.185], [3.462, 0.288, 5.689], [4.916, 3.97, 7.812], [4.596, 9.371, 14.576], [6.276, 1.599, 11.753], [9.313, 2.744, 8.987], [0.204, 5.712, 13.703], [0.502, 9.185, 8.427], [5.778, 5.343, 17.785], [4.207, 4.336, 23.741], [1.731, 2.58, 25.499], [4.54, 6.085, 25.553], [9.79, 2.578, 25.553], [1.731, 6.083, 25.499], [9.247, 4.29, 20.471], [6.882, 7.947, 21.435], [3.097, 9.582, 24.026], [6.98, 9.584, 25.497], [5.685, 7.831, 25.127], [0.433, 4.327, 25.128], [4.207, 0.833, 23.742], [1.68, 7.833, 23.54], [0.432, 7.829, 25.127], [10.208, 6.835, 21.21], [5.575, 9.586, 21.39], [0.436, 0.828, 25.128], [8.348, 9.581, 24.026], [8.12, 2.462, 21.808], [7.643, 8.864, 17.105], [9.46, 0.83, 23.741], [4.356, 9.12, 16.531], [6.93, 7.829, 23.54], [7.918, 8.267, 19.711], [1.731, 9.58, 25.499], [2.986, 6.29, 21.832], [6.981, 6.084, 25.5], [9.592, 0.072, 17.995], [1.552, 6.158, 19.583], [7.066, 4.245, 21.394], [2.877, 9.609, 21.917], [5.255, 5.15, 14.958], [1.475, 7.666, 21.423], [8.919, 2.463, 19.7], [3.096, 6.084, 24.026], [5.682, 0.831, 25.128], [4.539, 9.581, 25.552], [6.978, 2.58, 25.498], [9.35, 9.742, 19.982], [6.608, 7.37, 18.288], [9.79, 6.079, 25.55], [1.68, 4.332, 23.543], [5.603, 7.441, 16.455], [8.346, 2.578, 24.027], [8.347, 6.079, 24.025], [4.537, 2.585, 25.554], [8.141, 9.642, 21.861], [6.964, 3.493, 19.474], [7.65, 6.108, 21.86], [9.457, 4.327, 23.742], [2.926, 2.412, 21.772], [3.097, 2.584, 24.026], [6.93, 0.831, 23.541], [0.377, 9.459, 21.291], [5.682, 4.333, 25.129], [6.676, 0.833, 21.453], [6.927, 4.333, 23.543], [3.524, 6.648, 18.019], [1.68, 0.834, 23.541], [9.458, 7.83, 23.738], [3.736, 5.961, 19.978], [2.456, 9.051, 17.258], [5.649, 2.602, 21.933], [4.048, 9.748, 20.022], [7.828, 0.712, 19.814], [4.208, 7.833, 23.739], [9.79, 9.579, 25.552], [1.524, 0.642, 21.378], [2.827, 8.141, 19.859], [9.936, 5.86, 19.524], [10.364, 1.239, 20.353], [5.036, 4.613, 20.938], [5.149, 9.062, 18.456], [0.864, 4.736, 14.824], [0.355, 4.452, 18.044], [0.139, 8.211, 18.86], [3.344, 7.064, 15.39], [1.704, 7.619, 18.087], [4.832, 0.55, 16.606], [8.872, 10.003, 16.461], [9.917, 8.858, 15.814], [5.572, 7.04, 20.107], [8.167, 5.936, 18.403], [1.282, 4.146, 16.559], [5.046, 1.289, 19.982], [8.712, 1.552, 13.711], [7.561, 6.409, 14.393], [9.8, 0.777, 14.977], [1.097, 6.584, 16.863], [2.598, 0.575, 19.759], [7.372, 0.647, 15.647], [4.213, 3.107, 12.469], [7.622, 7.95, 13.163], [9.449, 6.425, 14.453], [4.26, 2.827, 20.623], [7.223, 4.093, 17.454], [3.404, 3.844, 19.428], [4.334, 5.917, 16.193], [7.845, 4.778, 15.96], [3.076, 4.47, 16.6], [8.7, 3.048, 17.759]]}, "structure_after_r2SCAN": {"cell_angstrom": [10.5, 10.5, 31.0], "elements": "Si Si O O O O Si Si O Si Si Si O O Si O O O O O Si Si Si O Si Si O O Si Si O Si O O O O O Si Si O O O O O O O O O O O Si O Si O O O Si O O O Si O O O O O O O O Si Si O O O O O O O O Hf Hf O Hf Hf O O Hf O O Hf Hf O O O Hf O O O O O O O Hf O O Hf Hf Hf Hf O O Hf Hf O O O Hf Hf O O O O O O Hf O O Hf Hf O O O O Hf O O Hf O O O Hf O Hf O O O O O O O Mo O Mo O O O Mo O Te Te O O O O O O O Mo Mo O Mo O O O", "tags": "010100010111011111010101011000001110111100011011101101011010000110011010122222112222222112211212121211111112222112212221112122121212211111221111111111111111111111111111111111", "positions_angstrom": [[0.085, 1.847, 6.518], [1.041, 8.102, 9.529], [5.733, 1.923, 9.18], [1.776, 3.535, 11.741], [9.48, 2.924, 5.886], [9.494, 8.159, 6.458], [8.336, 3.964, 6.513], [1.135, 8.444, 12.589], [6.788, 7.422, 6.228], [3.288, 3.971, 11.452], [6.803, 2.276, 10.351], [3.808, 9.444, 13.184], [6.843, 3.628, 5.939], [7.579, 4.973, 13.087], [4.486, 6.89, 11.345], [1.354, 2.539, 16.354], [5.897, 6.21, 11.66], [10.134, 8.906, 12.899], [8.656, 5.58, 6.409], [4.147, 8.086, 12.348], [0.212, 9.227, 6.809], [0.171, 3.46, 11.695], [4.4, 2.756, 8.785], [10.157, 2.08, 12.415], [8.275, 7.118, 6.89], [8.815, 7.243, 9.94], [1.386, 8.698, 10.991], [4.267, 8.167, 5.446], [3.259, 9.254, 6.196], [3.869, 7.798, 8.565], [1.657, 8.867, 6.085], [5.261, 3.991, 6.2], [5.618, 1.865, 14.256], [8.313, 5.97, 10.753], [1.228, 6.872, 13.034], [4.216, 2.88, 5.575], [3.467, 5.599, 11.431], [5.027, 1.736, 12.759], [7.137, 5.223, 11.528], [3.615, 3.408, 9.984], [1.594, 2.156, 5.968], [10.28, 0.24, 6.322], [2.362, 7.375, 8.993], [4.692, 7.683, 9.934], [2.194, 9.359, 13.378], [8.092, 7.309, 8.51], [8.259, 1.777, 9.815], [4.137, 0.402, 12.494], [6.831, 3.868, 10.718], [3.715, 9.208, 7.767], [6.107, 1.463, 15.757], [8.563, 8.618, 10.775], [5.203, 6.975, 6.125], [6.352, 2.853, 16.634], [8.313, 3.641, 8.094], [8.172, 0.018, 12.659], [8.627, 8.976, 12.366], [0.012, 2.103, 8.119], [10.392, 6.986, 9.708], [4.516, 6.73, 7.565], [3.172, 1.799, 6.246], [5.078, 5.465, 5.5], [3.427, 1.845, 7.856], [10.206, 4.754, 12.547], [10.086, 3.548, 10.184], [3.462, 0.288, 5.689], [4.916, 3.97, 7.812], [4.649, 9.4, 14.525], [6.3, 1.616, 11.736], [9.313, 2.744, 8.987], [0.262, 5.749, 13.689], [0.502, 9.185, 8.427], [5.983, 5.434, 17.717], [4.435, 4.478, 23.623], [1.958, 2.723, 25.381], [4.767, 6.228, 25.435], [10.017, 2.72, 25.436], [1.958, 6.225, 25.382], [9.434, 4.429, 20.39], [7.11, 8.071, 21.304], [3.324, 9.725, 23.908], [7.207, 9.726, 25.38], [5.912, 7.974, 25.01], [0.661, 4.47, 25.011], [4.435, 0.976, 23.624], [1.907, 7.975, 23.422], [0.66, 7.971, 25.009], [10.406, 6.981, 21.101], [5.813, 9.712, 21.276], [0.663, 0.971, 25.011], [8.575, 9.724, 23.908], [8.338, 2.596, 21.688], [7.899, 8.817, 16.828], [9.687, 0.972, 23.623], [4.536, 9.222, 16.485], [7.157, 7.971, 23.422], [8.122, 8.414, 19.566], [1.958, 9.723, 25.381], [3.224, 6.435, 21.719], [7.209, 6.226, 25.382], [9.732, 0.112, 17.88], [1.769, 6.284, 19.512], [7.287, 4.386, 21.292], [3.123, 9.763, 21.791], [5.39, 5.152, 14.922], [1.686, 7.795, 21.308], [9.173, 2.597, 19.59], [3.324, 6.227, 23.908], [5.91, 0.974, 25.01], [4.766, 9.724, 25.435], [7.205, 2.723, 25.38], [9.566, 9.865, 19.908], [6.836, 7.45, 18.156], [10.018, 6.222, 25.433], [1.907, 4.474, 23.425], [5.73, 7.499, 16.352], [8.574, 2.721, 23.909], [8.574, 6.222, 23.908], [4.764, 2.727, 25.436], [8.378, 9.772, 21.737], [7.189, 3.63, 19.349], [7.874, 6.242, 21.742], [9.685, 4.47, 23.624], [3.148, 2.547, 21.667], [3.324, 2.726, 23.908], [7.157, 0.973, 23.424], [0.626, 9.607, 21.173], [5.909, 4.475, 25.012], [6.899, 0.972, 21.34], [7.155, 4.476, 23.425], [3.716, 6.75, 17.929], [1.907, 0.976, 23.423], [9.686, 7.973, 23.621], [3.967, 6.066, 19.887], [2.642, 9.14, 17.151], [5.857, 2.728, 21.835], [4.278, 9.877, 19.932], [8.077, 0.868, 19.716], [4.436, 7.976, 23.621], [10.017, 9.722, 25.435], [1.769, 0.791, 21.261], [3.032, 8.28, 19.74], [10.148, 5.969, 19.428], [10.623, 1.384, 20.211], [5.262, 4.723, 20.838], [5.394, 9.155, 18.362], [0.95, 4.829, 14.843], [0.559, 4.448, 18.076], [0.361, 8.333, 18.791], [3.448, 7.024, 15.254], [1.9, 7.715, 18.009], [5.02, 0.631, 16.558], [9.172, 9.983, 16.321], [10.362, 8.883, 15.874], [5.804, 7.147, 19.998], [8.399, 6.046, 18.305], [1.444, 4.2, 16.542], [5.308, 1.403, 19.863], [8.75, 1.53, 13.665], [7.626, 6.394, 14.385], [9.923, 0.646, 14.798], [1.256, 6.6, 16.868], [2.859, 0.738, 19.653], [7.554, 0.73, 15.557], [4.238, 3.137, 12.473], [7.647, 7.957, 13.147], [9.507, 6.499, 14.39], [4.489, 2.928, 20.515], [7.403, 4.156, 17.394], [3.641, 3.962, 19.331], [4.47, 5.976, 16.126], [8.022, 4.853, 15.875], [3.232, 4.512, 16.6], [8.898, 3.115, 17.636]]}, "run_times": ["melt and quench of 2 cells with the learned potential PET-MAD, 64 runs (174 atoms): 2,649 to 7,517 s each on 4 vCPUs (AMD EPYC, Intel Xeon).", "r²SCAN relaxation, 128 runs (174 atoms): 119 to 996 s each on 16 vCPUs (AMD EPYC, Intel Xeon).", "HSE06 single point, 4 runs (174 atoms): 611 to 1,104 s each on 16 vCPUs (AMD EPYC, Intel Xeon)."]}